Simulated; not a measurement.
{"formula": "SrZrTeO6", "space_group": "P312", "property": "infrared spectrum", "method": {"name": "r²SCAN, from the harmonic vibrations at Γ and the Born charges", "program": "dft", "known_error": "In our tests of r²SCAN on 200 measured infrared and Raman lines of 41 crystals, half of the frequencies were within 1.6% and nine in ten within 7%, soft ones worst, but no intensity was compared with a measurement."}, "notes": ["By symmetry, the optical modes are 3A1, seen in Raman spectra alone; 5A2, seen in infrared spectra alone; and 8E, seen in both Raman and infrared spectra.", "Only a few kinds of bond are examined in naming a mode's motion, so it may also stretch others.", "The lines are at their harmonic, transverse frequencies. Stability away from Γ wasn't calculated. Intensities are areas, averaged over directions and for a mole of the formula as it's written. A relative one has the largest as 100, and is null where symmetry forbids the line. Brackets give the direction of the field that is absorbed. Only the main shares of the kinetic energy are given.", "The values leave out spin–orbit coupling.", "The remaining notes are on the crystal's structure and ground state.", "The gap in r²SCAN is typically 20 to 30% too narrow, by our tests."], "structure": {"cell": {"a": 5.414, "c": 5.272}, "sites": [["Sr", "1a", 0, 0, 0], ["Zr", "1d", "1/3", "2/3", 0.5], ["Te", "1f", "2/3", "1/3", 0.5], ["O", "6l", 0.3885, 0.0238, 0.7062]], "relaxed_in": "r²SCAN", "starting_structure": "a calculated one, made by putting other elements into a structure from the Materials Project or the Crystallography Open Database and relaxing it with the learned potential PET-OMat"}, "values": {"infrared_active_lines": 13, "strongest_line_cm-1": 442, "its_intensity_km_per_mol": 2271, "total_intensity_km_per_mol": 6771, "highest_polar_longitudinal_frequency_cm-1": 719, "lines": [{"frequency_cm-1": 91, "symmetry": "A2 (∥ c)", "relative_intensity": 3, "raman_active": false, "kinetic_energy": "Zr 34%, Te 31%, O 21%"}, {"frequency_cm-1": 128, "symmetry": "E (⊥ c)", "relative_intensity": 8, "raman_active": true, "kinetic_energy": "Sr 78%"}, {"frequency_cm-1": 143, "symmetry": "A2 (∥ c)", "relative_intensity": 3, "raman_active": false, "kinetic_energy": "Sr 52%, Zr 33%"}, {"frequency_cm-1": 205, "symmetry": "E (⊥ c)", "relative_intensity": 0, "raman_active": true, "kinetic_energy": "O 93%"}, {"frequency_cm-1": 236, "symmetry": "A2 (∥ c)", "relative_intensity": 1, "raman_active": false, "kinetic_energy": "O 73%"}, {"frequency_cm-1": 285, "symmetry": "E (⊥ c)", "relative_intensity": 49, "raman_active": true, "kinetic_energy": "Zr 53%, O 40%"}, {"frequency_cm-1": 306, "symmetry": "A1", "relative_intensity": null, "raman_active": true, "kinetic_energy": "O 100%"}, {"frequency_cm-1": 332, "symmetry": "E (⊥ c)", "relative_intensity": 15, "raman_active": true, "kinetic_energy": "O 60%, Te 33%"}, {"frequency_cm-1": 442, "symmetry": "E (⊥ c)", "relative_intensity": 100, "raman_active": true, "kinetic_energy": "O 88%"}, {"frequency_cm-1": 498, "symmetry": "E (⊥ c)", "relative_intensity": 42, "raman_active": true, "kinetic_energy": "O 97%"}, {"frequency_cm-1": 513, "symmetry": "A2 (∥ c)", "relative_intensity": 22, "raman_active": false, "kinetic_energy": "O 83%"}, {"frequency_cm-1": 554, "symmetry": "E (⊥ c)", "relative_intensity": 15, "raman_active": true, "kinetic_energy": "O 97%", "motion": "stretches Te–O"}, {"frequency_cm-1": 592, "symmetry": "A2 (∥ c)", "relative_intensity": 23, "raman_active": false, "kinetic_energy": "O 85%", "motion": "stretches Te–O"}, {"frequency_cm-1": 638, "symmetry": "A1", "relative_intensity": null, "raman_active": true, "kinetic_energy": "O 100%"}, {"frequency_cm-1": 644, "symmetry": "E (⊥ c)", "relative_intensity": 16, "raman_active": true, "kinetic_energy": "O 92%", "motion": "stretches Te–O"}, {"frequency_cm-1": 688, "symmetry": "A1", "relative_intensity": null, "raman_active": true, "kinetic_energy": "O 100%", "motion": "stretches Te–O"}]}, "ground_state": {"method": "r²SCAN", "program": "dft", "energy_above_hull_meV_per_atom": 25, "magnetic_order": "none"}, "notes_on_the_results": {"notes": ["The Born charges, as means over directions and each element's atoms, are 2.67 for Sr, 4.72 for Zr, 4.82 for Te and −2.03 for O. A line's dipole needn't follow from the mean Born charges, since their principal values run from 2.84 to 5.66 for Zr, from 3.27 to 5.59 for Te and from −3.00 to −1.10 for O."]}, "run_times": {"this_property": ["r²SCAN DFPT Γ-point phonons, permittivity and Born charges with their ground state (9 atoms, 81 k-points, further k-points of its own for the field's response): 53 s on 4 vCPUs (Intel Xeon Platinum 8259CL)."]}}